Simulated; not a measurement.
{"material": "amorphous Al₀.₈Ga₀.₂O₁.₅ on monolayer MoSe₂", "family": "amorphous insulators on monolayer channels", "design": {"channel": "MoSe2", "host": "Al", "guest": "Ga", "share": 0.2, "nitrogen": 0}, "what": "one cell of amorphous Al₀.₈Ga₀.₂O₁.₅", "formula": "Al40Ga10O75", "method": "Quenched from the melt with the learned potential PET-MAD, which also gave the vibrations, and relaxed with its cell in r²SCAN (our DFT code). The gap with vibrations is from one snapshot, so its difference from the gap at rest is noisy. A gap is at Γ. It passes over one filled level for every 20 anions, and up to as many empty ones that are spread over fewer than ten atoms. Our DFT code is version 0.2.0, and VASP is version 6.6.1, in our patched build r10. PET-MAD gives forces in two ways, as the gradient of its energy and by a quicker direct prediction, which needn't agree with it. This cell was quenched with the gradient, and the glasses in the method's own check against measurements with the direct forces. The optical permittivity is from r²SCAN in VASP.", "check_against_measurements": {"summary": "This method failed its check, against 20 barriers for holes by photoemission on MoS₂ and WS₂ of one or more layers. A change of insulator was 1.31 eV off (root mean square), where 0.5 was allowed and predicting no change gives 1.28. The values were 1.0 eV off, and the worst, one each of TiO₂ and ZnO, 2.5 eV. Three changes of channel on silica were 0.95 eV off, against 0.57. Six conduction edges by internal photoemission were from 0.4 eV too low to 1.4 eV too high. These figures are from before hydrogen was tethered to the anions in the melt. The channel's gap, which the barrier for electrons subtracts, is unchecked, as are the density, the permittivity and the bonds.", "properties": {}}, "caveats": ["By our own rule, a cell is partly crystallised if its cations' strongest Bragg peak is over half a perfect crystal's. Glassy ones have 0.15 to 0.4 of it, and some lie between.", "The hybrid's gaps of these glasses can miss those of real films by about 2 eV either way. Silica's is 9.9 eV against a measured 8.9 (Afanas'ev and Stesmans, 2000)."], "quench_ps": 14.7, "partly_crystallised": false, "density_g_cm3": 3.477, "optical_permittivity_zz": 2.888, "gap_ev": {"r2scan": 3.702, "hse06": 4.823, "dielectric_dependent_pbe0": 6.542, "dielectric_dependent_pbe0_with_vibrations": 6.325}, "cations": {"Al": {"anions_around": 4.425, "median_bond_angstrom": 1.8}, "Ga": {"anions_around": 4.5, "median_bond_angstrom": 1.89}}, "largest_force_left_ev_angstrom": 0.026, "structure_from_learned_potential": {"lattice_angstrom": [[11.252, 0.0, 0.0], [0.0, 11.252, 0.0], [0.0, 0.0, 11.252]], "sites_fractional": [["O", 0.7058, 0.9522, 0.2861], ["O", 0.5391, 0.6444, 0.2509], ["Ga", 0.7994, 0.6577, 0.0082], ["O", 0.1637, 0.6285, 0.0196], ["Al", 0.9165, 0.7965, 0.2336], ["O", 0.2475, 0.3961, 0.9907], ["O", 0.8407, 0.3242, 0.8079], ["Al", 0.5515, 0.8357, 0.9114], ["Al", 0.165, 0.1742, 0.4629], ["O", 0.0547, 0.9097, 0.6266], ["O", 0.5702, 0.0224, 0.105], ["O", 0.3744, 0.6871, 0.4287], ["Al", 0.4403, 0.4338, 0.4457], ["Al", 0.9521, 0.4988, 0.2292], ["O", 0.7081, 0.8158, 0.9351], ["Al", 0.7478, 0.3794, 0.693], ["O", 0.0332, 0.7231, 0.7806], ["Ga", 0.499, 0.0638, 0.8345], ["O", 0.9968, 0.6622, 0.2322], ["Al", 0.9955, 0.0206, 0.724], ["O", 0.6643, 0.4413, 0.2486], ["O", 0.4312, 0.9055, 0.5326], ["O", 0.1766, 0.8476, 0.4161], ["Al", 0.9434, 0.2708, 0.3253], ["O", 0.4579, 0.1729, 0.6113], ["O", 0.6603, 0.1413, 0.9141], ["Al", 0.0952, 0.5457, 0.5926], ["O", 0.0832, 0.2901, 0.8542], ["O", 0.904, 0.3432, 0.1896], ["O", 0.2876, 0.0685, 0.4547], ["O", 0.6158, 0.4365, 0.7725], ["Al", 0.5268, 0.657, 0.0903], ["Al", 0.886, 0.6687, 0.7289], ["O", 0.4573, 0.9088, 0.2993], ["O", 0.6231, 0.8053, 0.4687], ["O", 0.8244, 0.6032, 0.8509], ["Al", 0.7843, 0.2344, 0.9208], ["Al", 0.0645, 0.1574, 0.9288], ["O", 0.6435, 0.5877, 0.0173], ["O", 0.6088, 0.0867, 0.4288], ["Al", 0.3844, 0.3152, 0.9619], ["O", 0.38, 0.606, 0.1121], ["Al", 0.8347, 0.1759, 0.5734], ["Ga", 0.7506, 0.1126, 0.3082], ["O", 0.3491, 0.0315, 0.7444], ["O", 0.0401, 0.084, 0.4588], ["Al", 0.8412, 0.8927, 0.9452], ["O", 0.9453, 0.599, 0.5944], ["Al", 0.1804, 0.4222, 0.3363], ["O", 0.7943, 0.7805, 0.652], ["Al", 0.3747, 0.0382, 0.589], ["O", 0.596, 0.9368, 0.7765], ["Al", 0.4785, 0.7556, 0.5235], ["Al", 0.938, 0.0688, 0.1141], ["O", 0.1796, 0.8732, 0.9761], ["O", 0.4453, 0.1722, 0.9417], ["O", 0.5511, 0.542, 0.4576], ["O", 0.5447, 0.8131, 0.0848], ["O", 0.9618, 0.166, 0.6771], ["O", 0.1115, 0.4731, 0.2075], ["O", 0.1795, 0.6811, 0.5891], ["Al", 0.2146, 0.6881, 0.4311], ["Al", 0.6111, 0.4653, 0.9253], ["O", 0.4144, 0.9378, 0.9399], ["O", 0.2672, 0.8087, 0.7663], ["O", 0.9095, 0.1255, 0.2514], ["Al", 0.6472, 0.5725, 0.3367], ["Ga", 0.0827, 0.741, 0.9375], ["O", 0.2806, 0.5602, 0.8275], ["O", 0.4601, 0.4534, 0.9556], ["O", 0.2355, 0.6801, 0.2702], ["Ga", 0.3057, 0.9352, 0.357], ["Ga", 0.5609, 0.5235, 0.6364], ["O", 0.7037, 0.3535, 0.9997], ["Al", 0.3816, 0.617, 0.2757], ["Al", 0.8548, 0.4971, 0.5048], ["Al", 0.3149, 0.5401, 0.9851], ["O", 0.468, 0.2775, 0.1202], ["O", 0.6923, 0.2487, 0.6177], ["O", 0.9124, 0.1632, 0.9773], ["O", 0.4681, 0.705, 0.8946], ["Ga", 0.0338, 0.9267, 0.4577], ["O", 0.1122, 0.2804, 0.3555], ["O", 0.9091, 0.8347, 0.3971], ["Al", 0.5742, 0.1696, 0.0517], ["Al", 0.7699, 0.3994, 0.135], ["O", 0.1, 0.4424, 0.7077], ["Al", 0.6876, 0.9004, 0.1352], ["Al", 0.1987, 0.4034, 0.8328], ["O", 0.8723, 0.9554, 0.8064], ["O", 0.5179, 0.3035, 0.406], ["O", 0.1538, 0.5296, 0.4478], ["Ga", 0.4336, 0.937, 0.1257], ["O", 0.6779, 0.2106, 0.1898], ["O", 0.0146, 0.9124, 0.182], ["O", 0.7249, 0.5072, 0.6011], ["O", 0.8926, 0.3643, 0.6003], ["O", 0.3415, 0.46, 0.3276], ["O", 0.7931, 0.0235, 0.5954], ["O", 0.4253, 0.4196, 0.599], ["O", 0.0963, 0.0931, 0.0688], ["Al", 0.2678, 0.9446, 0.8551], ["Al", 0.1352, 0.7902, 0.6844], ["Al", 0.3537, 0.2897, 0.654], ["O", 0.2793, 0.9588, 0.1872], ["Al", 0.1463, 0.9509, 0.1087], ["O", 0.7805, 0.6185, 0.4063], ["O", 0.7772, 0.7672, 0.1637], ["O", 0.2281, 0.262, 0.5713], ["O", 0.8212, 0.218, 0.4216], ["O", 0.8131, 0.9817, 0.0686], ["O", 0.9297, 0.4408, 0.3783], ["O", 0.9349, 0.7759, 0.9925], ["Al", 0.9851, 0.3201, 0.7278], ["Al", 0.5797, 0.2069, 0.5184], ["O", 0.8498, 0.5347, 0.1109], ["O", 0.1149, 0.0389, 0.8296], ["Al", 0.3688, 0.6805, 0.7789], ["Al", 0.7461, 0.9282, 0.7064], ["Al", 0.1348, 0.6227, 0.1714], ["Al", 0.5836, 0.9388, 0.3881], ["Ga", 0.7852, 0.7643, 0.4849], ["Ga", 0.5589, 0.3114, 0.2477], ["O", 0.4741, 0.6677, 0.6566], ["O", 0.325, 0.3124, 0.8017]]}, "structure_after_r2scan": {"lattice_angstrom": [[10.997, -0.043, 0.02], [-0.043, 11.446, 0.109], [0.02, 0.109, 11.295]], "sites_fractional": [["O", 0.7086, 0.9563, 0.2925], ["O", 0.5429, 0.648, 0.248], ["Ga", 0.8002, 0.6565, 0.9986], ["O", 0.1655, 0.6287, 0.0197], ["Al", 0.916, 0.7954, 0.2384], ["O", 0.2427, 0.3952, 0.9898], ["O", 0.8406, 0.3198, 0.8039], ["Al", 0.5534, 0.8363, 0.9109], ["Al", 0.1642, 0.1735, 0.4621], ["O", 0.0589, 0.9123, 0.6274], ["O", 0.5685, 0.0217, 0.1102], ["O", 0.3776, 0.6894, 0.4301], ["Al", 0.4413, 0.4306, 0.4451], ["Al", 0.9525, 0.5039, 0.23], ["O", 0.7125, 0.8032, 0.9235], ["Al", 0.7483, 0.3761, 0.6888], ["O", 0.0327, 0.722, 0.7797], ["Ga", 0.4988, 0.0664, 0.8424], ["O", 0.9991, 0.6648, 0.2344], ["Al", 0.9967, 0.0214, 0.7218], ["O", 0.6637, 0.4436, 0.2452], ["O", 0.4359, 0.9074, 0.5363], ["O", 0.1765, 0.8482, 0.4155], ["Al", 0.9425, 0.2736, 0.3205], ["O", 0.4558, 0.1741, 0.6109], ["O", 0.6502, 0.1496, 0.9177], ["Al", 0.0984, 0.5492, 0.5954], ["O", 0.085, 0.2855, 0.8491], ["O", 0.9036, 0.351, 0.1881], ["O", 0.2889, 0.0683, 0.4546], ["O", 0.6146, 0.4337, 0.7706], ["Al", 0.5275, 0.6594, 0.0871], ["Al", 0.8848, 0.6656, 0.7278], ["O", 0.4588, 0.9084, 0.3014], ["O", 0.6244, 0.8046, 0.4704], ["O", 0.8237, 0.5938, 0.8478], ["Al", 0.7814, 0.238, 0.9218], ["Al", 0.0644, 0.1551, 0.9253], ["O", 0.6432, 0.5847, 0.0167], ["O", 0.6065, 0.0869, 0.4319], ["Al", 0.3817, 0.3134, 0.9645], ["O", 0.3804, 0.6007, 0.1134], ["Al", 0.835, 0.1697, 0.5712], ["Ga", 0.7485, 0.1151, 0.3088], ["O", 0.3519, 0.0296, 0.7452], ["O", 0.0384, 0.0821, 0.4544], ["Al", 0.8413, 0.8882, 0.9455], ["O", 0.9457, 0.6009, 0.5941], ["Al", 0.1772, 0.4266, 0.3414], ["O", 0.7942, 0.7787, 0.6532], ["Al", 0.3771, 0.0379, 0.59], ["O", 0.5992, 0.9407, 0.7831], ["Al", 0.4778, 0.758, 0.5269], ["Al", 0.9343, 0.0682, 0.1118], ["O", 0.1775, 0.872, 0.9766], ["O", 0.4299, 0.166, 0.9506], ["O", 0.5515, 0.5386, 0.4535], ["O", 0.5485, 0.8145, 0.083], ["O", 0.9632, 0.1653, 0.6736], ["O", 0.1147, 0.4796, 0.2103], ["O", 0.1817, 0.6846, 0.5889], ["Al", 0.2153, 0.6917, 0.4302], ["Al", 0.613, 0.4668, 0.9217], ["O", 0.4152, 0.936, 0.9414], ["O", 0.2684, 0.8081, 0.7693], ["O", 0.9078, 0.1323, 0.2444], ["Al", 0.6495, 0.573, 0.3334], ["Ga", 0.0852, 0.7389, 0.9351], ["O", 0.2808, 0.5598, 0.8288], ["O", 0.4598, 0.4503, 0.9557], ["O", 0.2395, 0.6849, 0.2702], ["Ga", 0.3052, 0.9389, 0.3557], ["Ga", 0.5584, 0.5214, 0.6343], ["O", 0.7081, 0.3585, 0.9976], ["Al", 0.3853, 0.6179, 0.2784], ["Al", 0.8576, 0.4981, 0.5037], ["Al", 0.3145, 0.5363, 0.9866], ["O", 0.4621, 0.2791, 0.1203], ["O", 0.6939, 0.2459, 0.6156], ["O", 0.9095, 0.1634, 0.9765], ["O", 0.4683, 0.7064, 0.8982], ["Ga", 0.0335, 0.9276, 0.459], ["O", 0.1124, 0.2832, 0.3569], ["O", 0.9115, 0.8319, 0.4003], ["Al", 0.5643, 0.167, 0.0586], ["Al", 0.7714, 0.4099, 0.1293], ["O", 0.1028, 0.4433, 0.7074], ["Al", 0.6872, 0.9025, 0.1462], ["Al", 0.199, 0.403, 0.8327], ["O", 0.8746, 0.9534, 0.8073], ["O", 0.5171, 0.3026, 0.4041], ["O", 0.1539, 0.5341, 0.4498], ["Ga", 0.4318, 0.9323, 0.1247], ["O", 0.6705, 0.2089, 0.191], ["O", 0.0092, 0.9143, 0.1832], ["O", 0.7241, 0.5037, 0.5981], ["O", 0.8968, 0.3679, 0.5982], ["O", 0.3415, 0.4627, 0.3293], ["O", 0.7962, 0.0195, 0.5964], ["O", 0.4226, 0.4164, 0.5973], ["O", 0.0959, 0.0885, 0.0639], ["Al", 0.2678, 0.9435, 0.8552], ["Al", 0.1366, 0.7908, 0.6833], ["Al", 0.3509, 0.2869, 0.6555], ["O", 0.2771, 0.9581, 0.1869], ["Al", 0.1431, 0.9486, 0.107], ["O", 0.7831, 0.6192, 0.4059], ["O", 0.774, 0.7719, 0.1719], ["O", 0.2229, 0.2565, 0.5742], ["O", 0.8228, 0.2172, 0.4207], ["O", 0.8088, 0.9787, 0.0635], ["O", 0.9292, 0.4423, 0.3766], ["O", 0.9354, 0.7724, 0.9928], ["Al", 0.9879, 0.3175, 0.7227], ["Al", 0.5789, 0.2069, 0.5165], ["O", 0.8535, 0.5425, 0.109], ["O", 0.1164, 0.0391, 0.8285], ["Al", 0.3697, 0.6802, 0.7819], ["Al", 0.7476, 0.9239, 0.7079], ["Al", 0.1391, 0.6267, 0.1716], ["Al", 0.5833, 0.9402, 0.3952], ["Ga", 0.7862, 0.7597, 0.4868], ["Ga", 0.557, 0.3147, 0.2452], ["O", 0.4746, 0.6658, 0.6579], ["O", 0.3279, 0.3139, 0.8022]]}, "run_times": ["r²SCAN and HSE06 on the channel in our DFT code, 2 runs (3 to 12 atoms): 10 to 58 s each on 16 vCPUs (AMD EPYC).", "melt and quench of the film with PET-MAD, 16 runs (162 atoms): 1,390 to 3,641 s each on 4 vCPUs (AMD EPYC, Intel Xeon).", "relaxation of the sheet on the film with PET-MAD and D3, 16 runs (198 atoms): 428 to 922 s each on 4 vCPUs (AMD EPYC, Intel Xeon).", "r²SCAN+rVV10 relaxation of the stack in our DFT code, 16 runs (198 atoms): 62 to 133 s each on 16 vCPUs (AMD EPYC).", "melt, quench and vibrations of the glass with PET-MAD, on its energy's gradient, 6 runs (125 atoms): 4,374 to 4,922 s each on 4 vCPUs (AMD EPYC).", "r²SCAN relaxation of the glass in our DFT code, 6 runs (125 atoms): 120 to 239 s each on 16 vCPUs (AMD EPYC, Intel Xeon).", "levels of the glass in our DFT code, once with HSE06 and twice with dielectric-dependent PBE0, 6 runs (125 atoms): 197 to 391 s each on 16 vCPUs (AMD EPYC, Intel Xeon)."]}